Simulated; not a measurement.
{"formula": "SiP2O7", "space_group": "Pa-3", "property": "the optical frequencies, with the atoms that move in each", "method": {"name": "lattice dynamics at Γ, starting from the crystal as relaxed in RPBE", "program": "our DFT code", "run_in": "RPBE", "as_run": ["Our DFT code calculated the vibrations at Γ by perturbation theory in RPBE, for the relaxed crystal."], "in_general": "The harmonic frequencies at the zone centre of the primitive cell are calculated in the ground state's own method and magnetic order, for a metal or an insulator. They leave out the longitudinal shift, anharmonicity and the rest of the zone, so they can't show that a crystal is stable. Against 15 or more crystals' measurements, r²SCAN's and HSE06's highest frequency was typically 2 or 3% off, more if soft. Our DFT code gives the force constants, or VASP the forces on displaced atoms, from which our own scripts take them. The scripts impose the crystal's symmetry and the acoustic sum rule, and find the modes.", "caveats": ["This is the small average cell, with straight P–O–P links. The real cubic crystal has a cell 27 times as large, in which most are bent."]}, "notes": ["Our DFT code calculated the vibrations at Γ by perturbation theory in RPBE, for the relaxed crystal."], "structure": {"cell": {"a": 7.795}, "sites": [["Si", "4a", 0, 0, 0], ["P", "8c", 0.3811, 0.3811, 0.3811], ["O", "4b", 0.5, 0.5, 0.5], ["O", "24d", 0.0609, 0.6955, 0.3987]], "relaxed_in": "RPBE", "starting_structure": "a calculated one from the Materials Project"}, "values": {"lowest_optical_vibration_at_Γ_in_cm⁻¹": 88, "highest_vibration_at_Γ_without_the_longitudinal_shift_in_cm⁻¹": 1285}, "notes_on_the_results": {"notes": ["Optical vibrations at Γ in cm⁻¹, each with the element that has the largest share of its kinetic energy: 88 (×2, 86% O), 98 (×3, 99% O), 107 (×3, 86% O), 114 (74% O), 126 (×3, 92% O), 180 (71% O), 194 (×3, 72% O), 212 (×3, 94% O), 226 (×2, 86% O), 235 (×2, 64% O), 236 (92% O), 250 (×3, 80% O), 258 (×3, 90% O), 308 (×3, 57% O), 340 (×3, 85% O), 344 (×3, 47% O), 357 (×3, 87% O), 358 (97% O), 365 (×2, 59% O), 369 (×2, 93% O), 379 (×3, 88% O), 402 (×3, 52% O), 403 (48% O), 404 (×3, 87% O), 408 (×2, 90% O), 411 (×3, 69% O), 412 (×3, 83% O), 517 (×2, 59% O), 531 (×3, 68% O), 544 (×3, 51% O), 568 (50% Si), 585 (×3, 47% Si), 603 (×3, 38% Si), 612 (×2, 39% O), 630 (×3, 43% O), 670 (80% P), 686 (×3, 73% P), 981 (82% O), 982 (×3, 80% O), 1065 (×2, 62% O), 1068 (×3, 61% O), 1121 (×3, 87% O), 1126 (×3, 71% O), 1130 (×3, 87% O), 1131 (96% O), 1132 (×2, 63% O), 1141 (×3, 64% O), 1181 (91% O), 1285 (×3, 69% O). In a polar crystal these are the transverse frequencies.", "Each element's frequency in cm⁻¹, if one of its atoms moved in every primitive cell, all in step, with the other atoms held, as a root mean square over sites and directions: Si 486, P 730 and O 636. The root mean square of all the frequencies at Γ, with the three acoustic ones as zero, is 643 cm⁻¹."]}, "run_times": {"this_calculation": ["Our DFT code, RPBE DFPT Γ-point phonons with their ground state (40 atoms, 3×3×3 k-mesh): 25 s on 16 vCPUs (AMD EPYC)."]}}